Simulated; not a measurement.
{"formula": "AlV3O9", "space_group": "C2/c", "property": "vacancy", "of": {"defect": "O vacancy", "site": ["O", "8f", 0.1693, 0.0355, 0.8476], "charge": 0}, "method": {"name": "r²SCAN supercell, relaxed in a fixed cell", "program": "dft", "known_error": "In 25 pure metals the vacancy's energy was 0.3 eV from the measured one on average and up to 1.1 eV off, and O's in twelve oxides 0.8 eV and up to 1.9; no alloy or metallic compound was checked, and of magnetic compounds only two oxides, whose O vacancies were 0.3 and 0.9 eV too high."}, "notes": ["It is in a supercell of 104 atoms that repeats every 12.0 Å.", "In the compound the chemical potential of O is at most its element's, and wherever it is lower, the vacancy costs less by as much.", "Only the neutral defect was calculated, though in a crystal with a gap a charged one may cost less.", "An element's sites are numbered in the order in which the structure lists them.", "The remaining notes are on the crystal's structure and ground state.", "In our tests on thirteen oxides of pentavalent V, the gap in r²SCAN was from 13% narrower than the measured one to 30% wider, and more often wider."], "values": {"formation_energy_with_its_atom_put_in_its_element_eV": 3.32, "the_same_with_no_atom_moved_eV": 5.47, "element_as": "O₂ molecules", "change_of_net_moment_muB": 2.0}, "structure": {"cell": {"a": 13.834, "b": 6.854, "c": 9.838, "beta": 125.85}, "sites": [["Al", "4c", 0.25, 0.25, 0], ["V", "4e", 0, 0.4858, 0.25], ["V", "8f", 0.1248, 0.1031, 0.1823], ["O", "4a", 0, 0, 0], ["O", "8f", 0.0734, 0.3337, 0.1939], ["O", "8f", 0.1033, 0.3762, 0.9076], ["O", "8f", 0.1693, 0.0355, 0.8476], ["O", "8f", 0.2333, 0.1294, 0.1586]], "relaxed_in": "r²SCAN", "starting_structure": "a calculated one from the Alexandria database"}, "ground_state": {"method": "r²SCAN", "program": "dft", "energy_above_hull_meV_per_atom": 7, "magnetic_order": "none"}, "notes_on_the_results": {"notes": ["Of the sites that DFT relaxed, the cheapest is O4.", "Relaxing moves the nearest atoms: 1 V by 1.19 Å outwards; 1 Al by 0.41 Å outwards. The distances that shorten by 0.4 Å or more, to under 3.6 Å, are 1 O–V from 3.15 to 1.86 Å, 1 Al–V from 3.30 to 2.71 Å, 1 V–V from 4.52 to 3.36 Å, 1 O–V from 3.72 to 3.12 Å, 1 O–V from 3.91 to 3.39 Å and 1 O–O from 4.10 to 3.58 Å.", "The largest moments of single atoms, up to 0.6 μB, are on 1 V at 1.7 Å and 1 V at 6.2 Å from the empty site. No start put an electron on a chosen atom, so other placements may be lower. The crystal's gap in r²SCAN is 2.74 eV, and the vacancy leaves 2.0 electrons in it, about 2.3 eV above the valence band.", "A learned potential (PET-OMat) gave DFT its first guesses, and found no other low minimum by pushing the atoms around this vacancy. From the undistorted crystal, DFT reached the same energy. Also relaxed: O3, 1.02 eV higher (its largest move is V's 0.36 Å and its highest filled level lies about 2.5 eV above the valence band); O5, 1.15 eV higher (its largest move is V's 0.45 Å and its highest filled level lies about 2.5 eV above the valence band). Further sites were relaxed only with that potential, which puts O2 and O1 higher, though it can misrank them."]}, "run_times": {"this_property": ["The learned potential PET-OMat, relaxations of a supercell with a vacancy (103 atoms, 5 defect positions): 5.3 min on 16 vCPUs (Intel Xeon).", "r²SCAN relaxation in a fixed cell, 13 runs (4 k-points): from 44 s (104 atoms, 6 steps) to 3.3 min (103 atoms, spin-polarised, 11 steps) on 16 vCPUs (AMD EPYC), summing to 24 min.", "r²SCAN single point, 22 runs: from 13 s (26 atoms, 48 k-points) to 2.0 min (103 atoms, 12 k-points, spin-polarised) on 16 vCPUs (AMD EPYC), summing to 21 min.", "r²SCAN single point (26 atoms, 16 k-points): 13 s on 4 vCPUs (AMD EPYC).", "Together these used 14 vCPU-hours.", "Its runs, timed or not, include those on the perfect crystal, but not any shared ones behind its element's energy."]}}